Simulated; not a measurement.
{"subject": "A step of wet etching: the Si–Sb bond of SiF₃–SbH₂, attacked in water by F⁻, with 3 further water molecules", "context": "The cluster is a free molecule that stands for one site of antimony-doped silicon, with no lattice to hold it. The etchant is met in ammonium fluoride and buffered HF. Clusters and etchants are crossed systematically, so this needn't be a workable etch, and one step's rate isn't a film's etch rate.", "cluster_smiles": "F[Si:1](F)(F)[SbH2:2]", "etchant_smiles": "[F-:3]", "numbered_atoms": "1 is the centre, 2 leaves it, and 3 or an atom like it attacks. Protons on N, O, S and halogens are free to move, so the names are of the starting forms.", "total_charge": -1, "method": {"search": "A learned potential (OrbMol-v2), with a correction for the solvent that we fitted to DFT, searched at random for the complexes, intermediates and saddles, with protons passing directly or by way of the other molecules. It kept only paths on which the named etchant breaks the named bond, though a water may bind the centre too, and which leave the cluster's other bonds whole. So an attack by another of the molecules, on another bond or on a capping group may be faster. Most of that search ran on a quicker network that we taught to copy the potential, which then refined the lowest. All structures are closed shells, so no path by way of radicals, or of the solid's own electrons and holes, was searched.", "structures_and_vibrations": "B3LYP-D4 in PySCF, in a C-PCM continuum of water with SMD's radii (but at least 2 Å for metals), then converged the lowest candidates, followed each saddle downhill to both its ends by relaxations in short steps, and gave the vibrations, by differences of its forces. Its basis is def2-SVP on H to F, and def2-TZVP on heavier atoms without the main groups' f functions, with diffuse functions on N, chalcogens and halogens. Every structure, vibration and energy here is from DFT or beyond. ", "energies": "Final energies are single points by PySCF, in the def2-TZVPD basis with density fitting, in SMD's continuum of water at 25 °C, with SMD18's radii for Br and I and at least 2 Å for each metal. Elements past Kr have def2's scalar-relativistic core potentials, and there is no other relativity, no spin–orbit coupling and no counterpoise correction. The second continuum is C-PCM, with 1.2 times the van der Waals radii (1.32 Å for H, and at least 2.4 Å for metals) and no surface tensions. The values in a vacuum are on the same structures. There most ions with two or more negative charges don't bind their last electrons, which only the basis holds in. CCSD(T) is a composite estimate of its basis limit in a vacuum, with ωB97M-V's solvation energy added: Hartree–Fock in quadruple zeta, MP2's correlation extrapolated from triple and quadruple zeta (both by PySCF), and Psi4's DLPNO-CCSD(T) less its local MP2 in triple zeta, with its normal cut-offs, but for a tight one on pairs and looser ones on triples. The bases are jun-cc-pV(n+d)Z for H, B to F and Al to Cl, cc-pwCVnZ for the d block, and aug-cc-pwCVnZ less its highest diffuse shell for the heavier p block, with core potentials from Cu on. The d block's outer cores and the heavier p block's d shells are correlated, and other cores are frozen. On 14 small reactions of ours, the local approximation was 0.014 eV (0.6% of their mean size) from canonical CCSD(T) on average, and at most 0.04 eV (3%), and bound every complex a little too weakly.", "charges_and_bond_orders": "Charges, Wiberg's bond orders (both in intrinsic atomic orbitals) and frontier levels are ωB97M-V's in SMD. Atoms are numbered by their lines in that point's own structure, and angles are in degrees.", "free_energies": "A free energy adds to each method's energy the zero-point and thermal terms of a rigid rotor and harmonic oscillator, with Grimme's free-rotor entropy for soft modes, at 1 mol/L. Each state is the lowest arrangement that was found for it, with no symmetry number or entropy of conformers, so values are for one bond. Changes of conformer and of hydrogen bonds, the moves of protons away from an intermediate's centre or within the reactants' and products' complexes, and a metal's uptake of water are all taken to be fast.", "barriers_and_rates": "The barrier is the largest rise in free energy along the path, from the separate reactants, their complex, or any intermediate that is reached before that rise's top. B3LYP-D4, with estimated thermal terms, judges which minima off the path are so reached. But where such a minimum seemed deep enough to raise the barrier, and its way in lay within about 30 kJ/mol of that top, ωB97M-V at 25 °C settles it for all methods. Every method's barrier is along the path that is lowest by ωB97M-V, which needn't be its own lowest. Rates are Eyring's, with no tunnelling or recrossing. The continuum is that of pure water at 25 °C at every temperature, which is a rough stand-in for a hot or concentrated bath, and its own entropy is counted in the energy. Bringing molecules together costs a gas's entropy here, so a barrier from the separate reactants probably grows too fast with temperature, by roughly 15 kJ/mol in 100 K, and these rates give no reliable activation energy."}, "known_errors": "These calculations missed their check against measurements, in every method. On 31 measured rates of molecules in water, ωB97M-V's barriers are 13 kJ/mol (17%) off on average, which is over a hundredfold in rate. It orders 49 of 53 clearly different pairs of molecules' rates rightly, but its differences are about as far off as the measured ones are large. Against 19 etch rates of Si, Ge and their compounds, each taken as one site's barrier, it's 27 kJ/mol (30%) off, and orders only 16 of 21 clear pairs rightly, so it doesn't predict selectivities. Its 22 activation energies are 30 kJ/mol (51%) too low on average. No molecule tested an oxidation, fluoride's attack on Si, or any bond of Si or Ge but Si–O, and nothing tested HfO₂, ZrO₂, a low-k film or any III–V compound but AlN. In our own tests, three new searches in place of the one, with an earlier and less thorough way of following them up, moved 102 barriers by 4 kJ/mol (6%) on average, 13 of them by over 10, and by at most 26. Converging and vibrating the structures again in a triple-zeta basis on every atom moved 21 smaller cases' barriers by 1.2 kJ/mol (1.4%) on average, and by at most 4. The forces leave out the grid's response. Adding it, on a finer grid, moved 34 structures' free energies by 0.3 kJ/mol on average (0.4% of a typical barrier), and by at most 3.", "separate_reactants": {"about": "The zero of every level is the cluster alone at 1 mol/L, and the etchant together with its waters at 1 mol/L, each in the continuum.", "cluster": {"centre": "Si2", "centre's_charge": 1.63, "centre's_neighbours": [{"atoms": "Si2–Sb5", "group": "SbH₂, which leaves", "length_ang": 2.571, "bond_order": 0.98, "charge": 0.29}, {"atoms": "Si2–F1", "group": "F", "length_ang": 1.61, "bond_order": 0.63, "charge": -0.58, "hydrogen_bonds_accepted": 0, "angle_from_the_leaving_atom": 114}, {"atoms": "Si2–F3", "group": "F", "length_ang": 1.61, "bond_order": 0.63, "charge": -0.58, "hydrogen_bonds_accepted": 0, "angle_from_the_leaving_atom": 117}, {"atoms": "Si2–F4", "group": "F", "length_ang": 1.61, "bond_order": 0.63, "charge": -0.58, "hydrogen_bonds_accepted": 0, "angle_from_the_leaving_atom": 113}], "highest_filled_eV": -9.623, "lowest_empty_eV": 0.764}, "etchant_with_its_waters": {"molecules": "F⁻ + 3 H₂O", "highest_filled_eV": -11.043, "imaginary_modes_counted_as_real_per_cm": ["44i"]}}, "mechanism": "associative: the centre takes a new group, and the bond breaks afterwards", "lowest_path_found": [{"point": "the reactants' complex", "molecules": "SbSiH₂F₃ + F⁻ + 3 H₂O", "free_energy_at_25_C_kJ_per_mol": {"ωB97M-V": 33.7, "PBE0-D3(BJ)": 35.9, "r²SCAN-D4": 31.7, "LC-ωPBE-D3(BJ)": 35.1, "CCSD(T)": 37.6, "ωB97M-V in C-PCM": 36.4}, "energy_without_thermal_terms_by_ωB97M-V_kJ_per_mol": -23.9, "centre": "Si2", "centre's_charge": 1.61, "centre's_neighbours": [{"atoms": "Si2–Sb5", "group": "SbH₂, which leaves", "length_ang": 2.571, "bond_order": 0.98, "charge": 0.29}, {"atoms": "Si2–F1", "group": "F", "length_ang": 1.611, "bond_order": 0.63, "charge": -0.58, "hydrogen_bonds_accepted": 0, "angle_from_the_leaving_atom": 117}, {"atoms": "Si2–F3", "group": "F", "length_ang": 1.614, "bond_order": 0.63, "charge": -0.58, "hydrogen_bonds_accepted": 0, "angle_from_the_leaving_atom": 111}, {"atoms": "Si2–F4", "group": "F", "length_ang": 1.61, "bond_order": 0.63, "charge": -0.58, "hydrogen_bonds_accepted": 0, "angle_from_the_leaving_atom": 117}], "imaginary_modes_counted_as_real_per_cm": ["11i"]}, {"point": "held point 1", "what": "No lower saddle was found for this part, in which Si2–F6 forms. In its place this is the structure relaxed with Si2–F6 held apart, from which DFT falls to the bonded side when it's let go.", "force_left_on_that_bond_eV_per_ang": 0.07, "free_energy_at_25_C_kJ_per_mol": {"ωB97M-V": 34.2, "PBE0-D3(BJ)": 36.0, "r²SCAN-D4": 32.1, "LC-ωPBE-D3(BJ)": 35.2, "CCSD(T)": 36.7, "ωB97M-V in C-PCM": 43.0}, "energy_without_thermal_terms_by_ωB97M-V_kJ_per_mol": -25.2, "centre": "Si2", "centre's_charge": 1.62, "centre's_neighbours": [{"atoms": "Si2–Sb5", "group": "SbH₂, which leaves", "length_ang": 2.573, "bond_order": 0.97, "charge": 0.28}, {"atoms": "Si2–F1", "group": "F", "length_ang": 1.615, "bond_order": 0.63, "charge": -0.58, "hydrogen_bonds_accepted": 0, "angle_from_the_leaving_atom": 114}, {"atoms": "Si2–F3", "group": "F", "length_ang": 1.61, "bond_order": 0.63, "charge": -0.58, "hydrogen_bonds_accepted": 0, "angle_from_the_leaving_atom": 115}, {"atoms": "Si2–F4", "group": "F", "length_ang": 1.608, "bond_order": 0.64, "charge": -0.58, "hydrogen_bonds_accepted": 0, "angle_from_the_leaving_atom": 115}, {"atoms": "Si2–F6", "group": "F", "length_ang": 3.278, "bond_order": 0, "charge": -0.69, "hydrogen_bonds_accepted": 3, "angle_from_the_leaving_atom": 73}]}, {"point": "intermediate 1", "what": "an adduct", "molecules": "SbSiH₂F₄⁻ + 3 H₂O", "free_energy_at_25_C_kJ_per_mol": {"ωB97M-V": -16.7, "PBE0-D3(BJ)": -12.5, "r²SCAN-D4": -17.3, "LC-ωPBE-D3(BJ)": -13.0, "CCSD(T)": -15.2, "ωB97M-V in C-PCM": -27.1}, "energy_without_thermal_terms_by_ωB97M-V_kJ_per_mol": -87.7, "centre": "Si2", "centre's_charge": 1.67, "centre's_neighbours": [{"atoms": "Si2–Sb5", "group": "SbH₂, which leaves", "length_ang": 2.598, "bond_order": 0.91, "charge": 0.09}, {"atoms": "Si2–F1", "group": "F", "length_ang": 1.733, "bond_order": 0.47, "charge": -0.63, "hydrogen_bonds_accepted": 1, "angle_from_the_leaving_atom": 91}, {"atoms": "Si2–F3", "group": "F", "length_ang": 1.702, "bond_order": 0.51, "charge": -0.65, "hydrogen_bonds_accepted": 0, "angle_from_the_leaving_atom": 91}, {"atoms": "Si2–F4", "group": "F", "length_ang": 1.657, "bond_order": 0.57, "charge": -0.59, "hydrogen_bonds_accepted": 1, "angle_from_the_leaving_atom": 122}, {"atoms": "Si2–F6", "group": "F", "length_ang": 1.643, "bond_order": 0.59, "charge": -0.6, "hydrogen_bonds_accepted": 0, "angle_from_the_leaving_atom": 127}]}, {"point": "saddle 1", "what": "Between the two ends of its descents, Si2–O7 forms.", "unstable_mode_per_cm": "61i", "that_mode_mostly_changes": ["Si2–O7"], "free_energy_at_25_C_kJ_per_mol": {"ωB97M-V": 2.8, "PBE0-D3(BJ)": 12.6, "r²SCAN-D4": 2.1, "LC-ωPBE-D3(BJ)": 11.0, "CCSD(T)": 7.8, "ωB97M-V in C-PCM": -14.0}, "energy_without_thermal_terms_by_ωB97M-V_kJ_per_mol": -70.0, "centre": "Si2", "centre's_charge": 1.69, "centre's_neighbours": [{"atoms": "Si2–Sb5", "group": "SbH₂, which leaves", "length_ang": 2.628, "bond_order": 0.86, "charge": 0.04}, {"atoms": "Si2–F1", "group": "F", "length_ang": 1.728, "bond_order": 0.48, "charge": -0.61, "hydrogen_bonds_accepted": 1, "angle_from_the_leaving_atom": 88}, {"atoms": "Si2–F3", "group": "F", "length_ang": 1.65, "bond_order": 0.57, "charge": -0.62, "hydrogen_bonds_accepted": 0, "angle_from_the_leaving_atom": 108}, {"atoms": "Si2–F4", "group": "F", "length_ang": 1.695, "bond_order": 0.51, "charge": -0.64, "hydrogen_bonds_accepted": 0, "angle_from_the_leaving_atom": 90}, {"atoms": "Si2–F6", "group": "F", "length_ang": 1.66, "bond_order": 0.57, "charge": -0.62, "hydrogen_bonds_accepted": 0, "angle_from_the_leaving_atom": 152}, {"atoms": "Si2–O7", "group": "OH₂", "length_ang": 2.767, "bond_order": 0.09, "charge": -0.8, "hydrogen_bonds_accepted": 0, "angle_from_the_leaving_atom": 79}]}, {"point": "intermediate 2", "what": "an adduct", "molecules": "SbSiH₄OF₄⁻ + 2 H₂O", "free_energy_at_25_C_kJ_per_mol": {"ωB97M-V": -6.3, "PBE0-D3(BJ)": 3.2, "r²SCAN-D4": -9.6, "LC-ωPBE-D3(BJ)": -0.1, "CCSD(T)": 1.0, "ωB97M-V in C-PCM": -23.2}, "energy_without_thermal_terms_by_ωB97M-V_kJ_per_mol": -86.6, "centre": "Si2", "centre's_charge": 1.72, "centre's_neighbours": [{"atoms": "Si2–Sb5", "group": "SbH₂, which leaves", "length_ang": 2.69, "bond_order": 0.76, "charge": -0.08}, {"atoms": "Si2–F1", "group": "F", "length_ang": 1.683, "bond_order": 0.52, "charge": -0.64, "hydrogen_bonds_accepted": 0, "angle_from_the_leaving_atom": 174}, {"atoms": "Si2–F3", "group": "F", "length_ang": 1.697, "bond_order": 0.51, "charge": -0.65, "hydrogen_bonds_accepted": 0, "angle_from_the_leaving_atom": 91}, {"atoms": "Si2–F4", "group": "F", "length_ang": 1.733, "bond_order": 0.47, "charge": -0.62, "hydrogen_bonds_accepted": 1, "angle_from_the_leaving_atom": 88}, {"atoms": "Si2–F6", "group": "F", "length_ang": 1.689, "bond_order": 0.52, "charge": -0.64, "hydrogen_bonds_accepted": 0, "angle_from_the_leaving_atom": 92}, {"atoms": "Si2–O8", "group": "OH₂", "length_ang": 1.98, "bond_order": 0.36, "charge": -0.7, "hydrogen_bonds_accepted": 0, "angle_from_the_leaving_atom": 90}]}, {"point": "saddle 2", "what": "Between the two ends of its descents, Si2–Sb5 breaks.", "unstable_mode_per_cm": "51i", "that_mode_mostly_changes": ["Si2–Sb5"], "free_energy_at_25_C_kJ_per_mol": {"ωB97M-V": 13.0, "PBE0-D3(BJ)": 23.8, "r²SCAN-D4": 10.1, "LC-ωPBE-D3(BJ)": 25.4, "CCSD(T)": 14.6, "ωB97M-V in C-PCM": -2.4}, "energy_without_thermal_terms_by_ωB97M-V_kJ_per_mol": -64.6, "centre": "Si2", "centre's_charge": 2.03, "centre's_neighbours": [{"atoms": "Si2–Sb5", "group": "SbH₂, which leaves", "length_ang": 3.64, "bond_order": 0.12, "charge": -0.59}, {"atoms": "Si2–F1", "group": "F", "length_ang": 1.654, "bond_order": 0.56, "charge": -0.62, "hydrogen_bonds_accepted": 0, "angle_from_the_leaving_atom": 78}, {"atoms": "Si2–F3", "group": "F", "length_ang": 1.625, "bond_order": 0.59, "charge": -0.61, "hydrogen_bonds_accepted": 0, "angle_from_the_leaving_atom": 171}, {"atoms": "Si2–F4", "group": "F", "length_ang": 1.649, "bond_order": 0.58, "charge": -0.61, "hydrogen_bonds_accepted": 0, "angle_from_the_leaving_atom": 87}, {"atoms": "Si2–F6", "group": "F", "length_ang": 1.653, "bond_order": 0.56, "charge": -0.62, "hydrogen_bonds_accepted": 0, "angle_from_the_leaving_atom": 84}, {"atoms": "Si2–O9", "group": "OH₂", "length_ang": 1.777, "bond_order": 0.51, "charge": -0.72, "hydrogen_bonds_accepted": 0, "angle_from_the_leaving_atom": 71}]}, {"point": "intermediate 3", "what": "an intermediate with the bond broken and a new group on the centre", "molecules": "SiH₂OF₄ + SbH₂⁻ + 2 H₂O", "free_energy_at_25_C_kJ_per_mol": {"ωB97M-V": -5.1, "PBE0-D3(BJ)": -3.4, "r²SCAN-D4": -16.7, "LC-ωPBE-D3(BJ)": 3.6, "CCSD(T)": -6.0, "ωB97M-V in C-PCM": -27.6}, "energy_without_thermal_terms_by_ωB97M-V_kJ_per_mol": -73.2, "centre": "Si2", "centre's_charge": 2.09, "centre's_neighbours": [{"atoms": "Si2–Sb5", "group": "SbH₂, which leaves", "length_ang": 6.422, "bond_order": 0, "charge": -0.55}, {"atoms": "Si2–F1", "group": "F", "length_ang": 1.672, "bond_order": 0.54, "charge": -0.64, "hydrogen_bonds_accepted": 0, "angle_from_the_leaving_atom": 86}, {"atoms": "Si2–F3", "group": "F", "length_ang": 1.628, "bond_order": 0.61, "charge": -0.6, "hydrogen_bonds_accepted": 0, "angle_from_the_leaving_atom": 125}, {"atoms": "Si2–F4", "group": "F", "length_ang": 1.628, "bond_order": 0.61, "charge": -0.6, "hydrogen_bonds_accepted": 0, "angle_from_the_leaving_atom": 117}, {"atoms": "Si2–F6", "group": "F", "length_ang": 1.673, "bond_order": 0.54, "charge": -0.64, "hydrogen_bonds_accepted": 0, "angle_from_the_leaving_atom": 90}, {"atoms": "Si2–O9", "group": "OH₂", "length_ang": 1.704, "bond_order": 0.59, "charge": -0.75, "hydrogen_bonds_accepted": 0, "angle_from_the_leaving_atom": 4}], "imaginary_modes_counted_as_real_per_cm": ["14i"]}, {"point": "saddle 3", "what": "Between the two ends of its descents, H16 moves from O9 to Sb5.", "unstable_mode_per_cm": "876i", "that_mode_mostly_changes": ["O9–H16", "Sb5–H16"], "free_energy_at_25_C_kJ_per_mol": {"ωB97M-V": -4.8, "PBE0-D3(BJ)": -4.0, "r²SCAN-D4": -21.0, "LC-ωPBE-D3(BJ)": 2.6, "CCSD(T)": -5.1, "ωB97M-V in C-PCM": -27.6}, "energy_without_thermal_terms_by_ωB97M-V_kJ_per_mol": -63.2, "centre": "Si2", "centre's_charge": 2.07, "centre's_neighbours": [{"atoms": "Si2–Sb5", "group": "SbH₂, which leaves", "length_ang": 4.537, "bond_order": 0, "charge": -0.32}, {"atoms": "Si2–F1", "group": "F", "length_ang": 1.632, "bond_order": 0.6, "charge": -0.6, "hydrogen_bonds_accepted": 0, "angle_from_the_leaving_atom": 116}, {"atoms": "Si2–F3", "group": "F", "length_ang": 1.674, "bond_order": 0.53, "charge": -0.64, "hydrogen_bonds_accepted": 0, "angle_from_the_leaving_atom": 55}, {"atoms": "Si2–F4", "group": "F", "length_ang": 1.633, "bond_order": 0.6, "charge": -0.6, "hydrogen_bonds_accepted": 0, "angle_from_the_leaving_atom": 116}, {"atoms": "Si2–F6", "group": "F", "length_ang": 1.681, "bond_order": 0.53, "charge": -0.64, "hydrogen_bonds_accepted": 0, "angle_from_the_leaving_atom": 123}, {"atoms": "Si2–O9", "group": "OH₂", "length_ang": 1.695, "bond_order": 0.61, "charge": -0.77, "hydrogen_bonds_accepted": 0, "angle_from_the_leaving_atom": 34}], "other_changing_bonds": [{"atoms": "Sb5–H16", "length_ang": 2.109, "bond_order": 0.46}, {"atoms": "O9–H16", "length_ang": 1.168, "bond_order": 0.45}]}, {"point": "the products' complex", "molecules": "SiHOF₄⁻ + SbH₃ + 2 H₂O", "free_energy_at_25_C_kJ_per_mol": {"ωB97M-V": -103.2, "PBE0-D3(BJ)": -84.5, "r²SCAN-D4": -103.2, "LC-ωPBE-D3(BJ)": -93.8, "CCSD(T)": -101.5, "ωB97M-V in C-PCM": -113.1}, "energy_without_thermal_terms_by_ωB97M-V_kJ_per_mol": -166.6, "centre": "Si2", "centre's_charge": 2.04, "centre's_neighbours": [{"atoms": "Si2–Sb5", "group": "SbH₃, which leaves", "length_ang": 4.428, "bond_order": 0, "charge": 0.34}, {"atoms": "Si2–F1", "group": "F", "length_ang": 1.641, "bond_order": 0.58, "charge": -0.61, "hydrogen_bonds_accepted": 0}, {"atoms": "Si2–F3", "group": "F", "length_ang": 1.725, "bond_order": 0.48, "charge": -0.62, "hydrogen_bonds_accepted": 1}, {"atoms": "Si2–F4", "group": "F", "length_ang": 1.69, "bond_order": 0.52, "charge": -0.65, "hydrogen_bonds_accepted": 0}, {"atoms": "Si2–F6", "group": "F", "length_ang": 1.64, "bond_order": 0.58, "charge": -0.61, "hydrogen_bonds_accepted": 0}, {"atoms": "Si2–O8", "group": "OH", "length_ang": 1.644, "bond_order": 0.76, "charge": -0.94, "hydrogen_bonds_accepted": 0}]}], "barrier": {"at_25_C_kJ_per_mol": {"ωB97M-V": 34.2, "PBE0-D3(BJ)": 36.3, "r²SCAN-D4": 32.1, "LC-ωPBE-D3(BJ)": 38.4, "CCSD(T)": 37.6, "ωB97M-V in C-PCM": 43.0}, "range_over_the_methods_kJ_per_mol": 10.9, "that_range_as_percent_of_ωB97M-V's_barrier": 32, "by_ωB97M-V_it_runs": "from the separate reactants to held point 1", "its_parts_by_ωB97M-V_kJ_per_mol": {"energy_in_a_vacuum": -38.7, "the_continuum": 13.6, "zero_point_energy": 5.6, "thermal_enthalpy": 0.7, "minus_T_times_entropy": 53.1}, "the_same_rise_by_the_structures'_B3LYP-D4_kJ_per_mol": 36.0}, "rates": [{"celsius": 25, "barrier_by_ωB97M-V_kJ_per_mol": 34.2, "log10_of_the_rate_per_second_with_1_mol_per_L_of_etchant": {"ωB97M-V": 6.8, "PBE0-D3(BJ)": 6.4, "r²SCAN-D4": 7.2, "LC-ωPBE-D3(BJ)": 6.1, "CCSD(T)": 6.2, "ωB97M-V in C-PCM": 5.3}, "log10_of_the_dilute_rate_constant_from_the_separate_reactants_by_ωB97M-V_L_per_mol_s": 6.8}, {"celsius": 80, "barrier_by_ωB97M-V_kJ_per_mol": 44.3, "log10_of_the_rate_per_second_with_1_mol_per_L_of_etchant": {"ωB97M-V": 6.3, "PBE0-D3(BJ)": 6.0, "r²SCAN-D4": 6.6, "LC-ωPBE-D3(BJ)": 6.2, "CCSD(T)": 5.9, "ωB97M-V in C-PCM": 5.0}}], "another_path": {"mechanism": "associative: the centre takes a new group, and the bond breaks afterwards", "points": ["the reactants' complex", "held point 1", "intermediate 1", "saddle 1", "intermediate 2", {"point": "saddle 4", "what": "Between the two ends of its descents, Si2–Sb5 breaks and H16 moves from O9 to O7.", "unstable_mode_per_cm": "87i", "that_mode_mostly_changes": ["Si2–Sb5", "O9–H16"], "free_energy_at_25_C_kJ_per_mol": {"ωB97M-V": 22.6, "PBE0-D3(BJ)": 27.3, "r²SCAN-D4": 14.6, "LC-ωPBE-D3(BJ)": 30.8, "CCSD(T)": 30.8, "ωB97M-V in C-PCM": 6.4}, "energy_without_thermal_terms_by_ωB97M-V_kJ_per_mol": -50.5, "centre": "Si2", "centre's_charge": 1.98, "centre's_neighbours": [{"atoms": "Si2–Sb5", "group": "SbH₂, which leaves", "length_ang": 3.352, "bond_order": 0.22, "charge": -0.49}, {"atoms": "Si2–F1", "group": "F", "length_ang": 1.665, "bond_order": 0.56, "charge": -0.62, "hydrogen_bonds_accepted": 0, "angle_from_the_leaving_atom": 86}, {"atoms": "Si2–F3", "group": "F", "length_ang": 1.669, "bond_order": 0.54, "charge": -0.63, "hydrogen_bonds_accepted": 0, "angle_from_the_leaving_atom": 81}, {"atoms": "Si2–F4", "group": "F", "length_ang": 1.676, "bond_order": 0.54, "charge": -0.63, "hydrogen_bonds_accepted": 0, "angle_from_the_leaving_atom": 86}, {"atoms": "Si2–F6", "group": "F", "length_ang": 1.646, "bond_order": 0.56, "charge": -0.62, "hydrogen_bonds_accepted": 0, "angle_from_the_leaving_atom": 175}, {"atoms": "Si2–O9", "group": "OH", "length_ang": 1.736, "bond_order": 0.57, "charge": -0.82, "hydrogen_bonds_accepted": 1, "angle_from_the_leaving_atom": 76}], "other_changing_bonds": [{"atoms": "O7–H16", "length_ang": 1.094, "bond_order": 0.54}, {"atoms": "O9–H16", "length_ang": 1.353, "bond_order": 0.29}]}, {"point": "intermediate 4", "what": "an intermediate with the bond broken and a new group on the centre", "molecules": "SiHOF₄⁻ + SbH₂⁻ + H₃O⁺ + H₂O", "free_energy_at_25_C_kJ_per_mol": {"ωB97M-V": -3.4, "PBE0-D3(BJ)": 0.5, "r²SCAN-D4": -15.0, "LC-ωPBE-D3(BJ)": 6.5, "CCSD(T)": -2.9, "ωB97M-V in C-PCM": -23.0}, "energy_without_thermal_terms_by_ωB97M-V_kJ_per_mol": -77.6, "centre": "Si2", "centre's_charge": 2.06, "centre's_neighbours": [{"atoms": "Si2–Sb5", "group": "SbH₂, which leaves", "length_ang": 4.75, "bond_order": 0, "charge": -0.52}, {"atoms": "Si2–F1", "group": "F", "length_ang": 1.699, "bond_order": 0.5, "charge": -0.62, "hydrogen_bonds_accepted": 1, "angle_from_the_leaving_atom": 81}, {"atoms": "Si2–F3", "group": "F", "length_ang": 1.687, "bond_order": 0.53, "charge": -0.65, "hydrogen_bonds_accepted": 0, "angle_from_the_leaving_atom": 99}, {"atoms": "Si2–F4", "group": "F", "length_ang": 1.632, "bond_order": 0.6, "charge": -0.6, "hydrogen_bonds_accepted": 0, "angle_from_the_leaving_atom": 51}, {"atoms": "Si2–F6", "group": "F", "length_ang": 1.633, "bond_order": 0.6, "charge": -0.6, "hydrogen_bonds_accepted": 0, "angle_from_the_leaving_atom": 165}, {"atoms": "Si2–O7", "group": "OH", "length_ang": 1.676, "bond_order": 0.67, "charge": -0.87, "hydrogen_bonds_accepted": 1, "angle_from_the_leaving_atom": 71}]}, {"point": "saddle 5", "what": "Between the two ends of its descents, H16 moves from O9 to Sb5.", "unstable_mode_per_cm": "1112i", "that_mode_mostly_changes": ["O9–H16", "Sb5–H16"], "free_energy_at_25_C_kJ_per_mol": {"ωB97M-V": -5.0, "PBE0-D3(BJ)": -3.0, "r²SCAN-D4": -21.9, "LC-ωPBE-D3(BJ)": 3.7, "CCSD(T)": -3.8, "ωB97M-V in C-PCM": -26.9}, "energy_without_thermal_terms_by_ωB97M-V_kJ_per_mol": -71.0, "note": "By ωB97M-V, with the thermal terms, it lies under a neighbouring minimum, and so is no barrier from that side.", "centre": "Si2", "centre's_charge": 2.06, "centre's_neighbours": [{"atoms": "Si2–Sb5", "group": "SbH₂, which leaves", "length_ang": 4.695, "bond_order": 0, "charge": -0.33}, {"atoms": "Si2–F1", "group": "F", "length_ang": 1.702, "bond_order": 0.5, "charge": -0.62, "hydrogen_bonds_accepted": 1, "angle_from_the_leaving_atom": 92}, {"atoms": "Si2–F3", "group": "F", "length_ang": 1.688, "bond_order": 0.53, "charge": -0.65, "hydrogen_bonds_accepted": 0, "angle_from_the_leaving_atom": 89}, {"atoms": "Si2–F4", "group": "F", "length_ang": 1.633, "bond_order": 0.6, "charge": -0.6, "hydrogen_bonds_accepted": 0, "angle_from_the_leaving_atom": 52}, {"atoms": "Si2–F6", "group": "F", "length_ang": 1.633, "bond_order": 0.6, "charge": -0.6, "hydrogen_bonds_accepted": 0, "angle_from_the_leaving_atom": 170}, {"atoms": "Si2–O7", "group": "OH", "length_ang": 1.671, "bond_order": 0.68, "charge": -0.88, "hydrogen_bonds_accepted": 1, "angle_from_the_leaving_atom": 69}], "other_changing_bonds": [{"atoms": "Sb5–H16", "length_ang": 2.076, "bond_order": 0.5}, {"atoms": "O9–H16", "length_ang": 1.2, "bond_order": 0.43}]}, "the products' complex"], "barrier_at_25_C_kJ_per_mol": {"ωB97M-V": 39.3, "PBE0-D3(BJ)": 39.8, "r²SCAN-D4": 32.1, "LC-ωPBE-D3(BJ)": 43.8, "CCSD(T)": 46.0, "ωB97M-V in C-PCM": 43.0}}, "net_reaction": {"about": "That bond's reaction with the neutral reagent, between separate molecules in the continuum with no explicit water, each at 1 mol/L but for water, which is pure. Against eight measured equilibria, ωB97M-V's net reactions are 28 kJ/mol (109%) too favourable for the four in which HF replaces a borate's OH, and 6 (47%) off on average for the rest. Against the NBS tables (Wagman et al., J. Phys. Chem. Ref. Data 11, Suppl. 2, 1982), ωB97M-V in SMD hydrates a lone HF 14 kJ/mol (43%) too weakly, and a water 4 kJ/mol (16%) too strongly, which by itself makes the side with HF too high.", "smiles": "F + F[Si](F)(F)[SbH2] >> F[Si](F)(F)F + [SbH3]", "free_energy_at_25_C_kJ_per_mol": {"ωB97M-V": -95.0, "PBE0-D3(BJ)": -81.8, "r²SCAN-D4": -100.6, "LC-ωPBE-D3(BJ)": -86.8, "CCSD(T)": -99.7, "ωB97M-V in C-PCM": -104.3}, "energy_without_thermal_terms_by_ωB97M-V_kJ_per_mol": -87.4}, "other_saddles_or_held_points": {"about": "These are the structures' own B3LYP-D4 energies, with no thermal terms, above the reactants' complex. None is on the paths above.", "list": [{"between": ["intermediate 4", "intermediate 3"], "is_a_saddle": true, "energy_kJ_per_mol": -22.6, "changing_bonds_ang": ["O–H 1.22", "O–H 1.19"]}, {"between": ["the products' complex", "intermediate 2"], "is_a_saddle": true, "energy_kJ_per_mol": 12.9, "changing_bonds_ang": ["Si–Sb 3.69", "O–H 1.42", "O–H 1.07"]}]}, "starts_in_the_search": 7987, "doubts": ["Some of these results are doubtful; see the notes after them."], "series": ["SiF₃ bound to a dopant, in which what changes is the group that leaves", "SiF₃–SbH₂ with each etchant"], "structures_ang": {"the separate cluster": ["F -0.429 0.576 -2.085", "Si 0.267 -0.113 -0.807", "F -0.232 -1.643 -0.877", "F 1.824 -0.198 -1.206", "Sb -0.158 1.145 1.396", "H -1.738 0.472 1.376", "H 0.466 -0.238 2.202"], "the reactants' complex": ["F 0.610 -2.290 -0.582", "Si 1.302 -1.654 0.726", "F 1.358 -2.902 1.747", "F 2.840 -1.456 0.292", "Sb 0.106 0.354 1.799", "F -1.040 0.655 -1.099", "O -2.421 -1.511 -0.760", "O -1.962 2.873 -0.118", "O 1.415 0.637 -1.917", "H 1.189 1.403 0.986", "H 1.242 0.153 3.088", "H -1.882 -0.681 -0.889", "H -1.764 -2.222 -0.762", "H -1.605 2.018 -0.489", "H -1.755 2.827 0.827", "H 1.899 1.140 -1.246", "H 0.468 0.656 -1.603"], "held point 1": ["F -0.186 -2.555 2.220", "Si -0.146 -1.318 1.182", "F -1.613 -0.676 1.344", "F 0.847 -0.276 1.900", "Sb 0.494 -1.973 -1.222", "F -0.101 1.441 -0.586", "O -0.927 2.634 1.559", "O 2.472 1.245 -0.810", "O -2.174 0.658 -1.926", "H 2.130 -1.953 -0.693", "H 0.339 -3.622 -0.755", "H -0.610 2.156 0.741", "H -1.341 1.945 2.099", "H 2.675 0.304 -0.708", "H 1.478 1.297 -0.725", "H -1.976 -0.249 -2.201", "H -1.363 0.943 -1.417"], "intermediate 1": ["F -0.911 1.668 0.157", "Si -1.932 0.279 -0.024", "F -2.931 -1.080 -0.258", "F -1.411 0.157 -1.592", "Sb -0.702 -0.923 1.924", "F -3.248 1.257 0.084", "O 1.828 1.690 0.241", "O 2.472 -0.956 -0.172", "O 0.844 -1.468 -2.380", "H -0.621 0.489 2.895", "H -2.173 -1.411 2.663", "H 2.268 -0.002 -0.007", "H 1.434 -1.308 -1.606", "H 2.040 -1.421 0.563", "H 2.142 2.244 -0.489", "H 0.850 1.726 0.183", "H 0.052 -0.941 -2.184"], "saddle 1": ["F -0.449 -0.022 1.273", "Si -0.971 1.185 0.152", "F -2.397 1.490 0.924", "F -1.216 2.277 -1.121", "Sb 0.844 2.791 1.169", "F -1.445 -0.049 -0.851", "O 1.259 0.457 -1.314", "O -0.200 -2.697 0.838", "O 1.206 -2.315 -1.494", "H -0.163 4.183 1.053", "H 0.333 2.520 2.791", "H 2.070 0.672 -0.830", "H 1.263 -0.528 -1.387", "H -0.382 -1.750 1.018", "H -1.072 -3.102 0.720", "H 0.667 -2.537 -0.694", "H 0.653 -2.574 -2.247"], "intermediate 2": ["F -1.212 -0.884 -1.229", "Si -1.140 0.703 -0.672", "F -2.766 0.630 -0.190", "F 0.553 0.735 -1.039", "Sb -0.873 3.142 0.428", "F -1.528 1.350 -2.184", "O 0.924 -2.223 0.979", "O -0.675 -0.146 1.055", "O 2.078 -1.480 -1.371", "H -1.941 2.895 1.759", "H 0.482 2.754 1.424", "H 3.012 -1.227 -1.304", "H 0.435 -3.052 0.858", "H 1.414 -2.078 0.129", "H -0.073 -0.962 1.020", "H 1.579 -0.633 -1.347", "H -0.269 0.476 1.683"], "saddle 2": ["F -0.108 -1.474 -1.921", "Si 1.267 -0.803 -1.296", "F 1.963 -0.327 -2.685", "F 1.907 -2.307 -1.079", "Sb -0.699 -1.448 1.698", "F 2.369 -0.175 -0.234", "O 0.778 2.062 1.139", "O -2.306 0.533 -0.821", "O 0.268 0.620 -0.925", "H -0.133 -0.160 2.716", "H -0.607 -2.546 3.034", "H 0.554 1.446 1.862", "H -2.414 -0.060 -0.049", "H -0.751 0.561 -0.975", "H 0.140 2.790 1.225", "H 0.512 1.223 -0.133", "H -2.739 0.067 -1.555"], "intermediate 3": ["F 1.255 0.379 2.841", "Si 2.088 0.718 1.431", "F 3.298 -0.276 1.875", "F 2.223 2.285 1.855", "Sb -3.267 -1.063 -1.634", "F 2.838 1.021 -0.033", "O 0.482 -0.081 -1.941", "O -1.474 -0.592 1.396", "O 0.738 0.148 0.561", "H -1.950 -1.234 -2.751", "H -3.375 0.621 -2.022", "H -0.437 -0.409 -2.060", "H 0.508 0.770 -2.410", "H -1.995 -0.743 0.548", "H -1.439 -1.461 1.830", "H 0.691 0.097 -0.474", "H -0.184 -0.181 0.986"], "saddle 3": ["F 3.741 0.714 0.549", "Si 2.377 0.100 1.203", "F 2.014 1.588 1.879", "F 2.499 -0.563 2.690", "Sb -1.409 2.472 0.410", "F 2.698 -1.392 0.499", "O 0.019 -1.698 -1.159", "O -2.394 -0.641 -1.815", "O 0.898 0.147 0.375", "H -2.088 2.088 -1.138", "H -2.603 1.497 1.190", "H -0.104 -2.535 -0.685", "H -0.894 -1.391 -1.401", "H -2.291 0.266 -1.464", "H -3.135 -1.012 -1.309", "H 0.089 0.988 0.405", "H 0.583 -0.627 -0.229"], "the products' complex": ["F 2.249 -2.007 1.655", "Si 2.112 -0.665 0.719", "F 0.477 -0.527 1.252", "F 3.749 -0.790 0.320", "Sb -0.828 2.624 0.331", "F 2.413 0.771 1.452", "O -1.892 -1.698 0.603", "O 1.687 -0.764 -0.866", "O -0.914 -0.706 -1.791", "H -1.512 3.978 -0.484", "H 0.088 2.201 -1.059", "H -1.135 0.239 -1.782", "H -2.615 -1.168 0.972", "H -1.075 -1.308 0.978", "H -1.405 -1.074 -1.019", "H -2.131 1.622 -0.171", "H 0.731 -0.727 -1.108"], "saddle 4": ["F 2.245 -0.518 2.409", "Si 1.537 0.587 1.384", "F 2.098 -0.277 0.071", "F 0.662 1.204 2.674", "Sb -0.949 -1.643 1.094", "F 2.731 1.719 1.402", "O -0.004 0.942 -2.075", "O -1.498 -1.110 -2.320", "O 0.417 1.352 0.300", "H -1.217 -3.005 2.133", "H -2.239 -0.782 1.860", "H -0.609 0.109 -2.192", "H 0.838 0.762 -2.527", "H -2.414 -0.856 -2.521", "H -1.530 -1.484 -1.399", "H 0.199 1.105 -1.012", "H -0.268 1.894 0.719"], "intermediate 4": ["F -0.455 -0.401 -1.796", "Si -1.273 -1.595 -0.906", "F -2.087 -2.791 -0.038", "F 0.152 -2.331 -0.606", "Sb 2.047 -0.449 2.293", "F -2.068 -2.032 -2.262", "O -1.863 -0.397 0.106", "O 0.683 2.046 -1.363", "O -0.329 1.538 0.947", "H 2.883 -0.461 0.777", "H 3.149 0.739 2.903", "H -2.443 -0.721 0.813", "H -0.989 0.824 0.649", "H 0.405 1.169 -1.702", "H 1.653 2.017 -1.345", "H 0.420 0.997 1.454", "H 0.115 1.850 0.076"], "saddle 5": ["F -0.781 -0.230 -1.936", "Si -1.286 -1.519 -0.945", "F -1.782 -2.817 0.015", "F 0.261 -2.034 -0.856", "Sb 1.908 -0.440 2.322", "F -2.190 -2.084 -2.183", "O -1.899 -0.407 0.142", "O 0.773 1.963 -1.442", "O -0.282 1.570 0.955", "H 2.897 -0.468 0.905", "H 2.930 0.757 3.036", "H -2.325 -0.806 0.917", "H -0.968 0.897 0.676", "H 0.323 1.155 -1.767", "H 1.717 1.739 -1.434", "H 0.540 0.888 1.503", "H 0.165 1.835 0.091"]}, "notes_on_the_results": {"doubts": ["The highest point of the climb is held point 1, and no saddle, so the barrier is only a rough one."]}, "run_times": ["search by a learned potential (OrbMol-v2) plus a model of solvation, 2 runs (10 to 17 atoms): 170 to 1,001 s each on 16 vCPUs (Intel Xeon).", "convergence of saddles, with the descents to their ends, by B3LYP-D4 in C-PCM water, in PySCF, 8 runs (17 atoms): 310 to 624 s each on 8 vCPUs (AMD EPYC).", "relaxation of the lowest candidates by B3LYP-D4 in C-PCM water, in PySCF, 8 runs (17 atoms): 35 to 337 s each on 8 vCPUs (AMD EPYC).", "vibrations by B3LYP-D4 in C-PCM water, in PySCF, 12 runs (17 atoms): 201 to 427 s each on 16 vCPUs (AMD EPYC, Intel Xeon).", "def2-TZVPD single points in PySCF, in four functionals in SMD water, and in ωB97M-V also in C-PCM and a vacuum, 18 runs (2 to 17 atoms): 11 to 502 s each on 4 vCPUs (AMD EPYC, Intel Xeon).", "search by a learned potential (OrbMol-v2) plus a model of solvation, 4 runs (2 to 7 atoms): 11 to 22 s each on 4 vCPUs (AMD EPYC, Intel Xeon).", "relaxation of the lowest candidates by B3LYP-D4 in C-PCM water, in PySCF, 5 runs (2 to 10 atoms): 12 to 149 s each on 4 vCPUs (AMD EPYC, Intel Xeon).", "vibrations by B3LYP-D4 in C-PCM water, in PySCF, 5 runs (2 to 10 atoms): 7 to 75 s each on 4 vCPUs (AMD EPYC, Intel Xeon)."]}